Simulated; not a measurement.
{"formula": "Mg3V2O8", "space_group": "R-3m", "property": "phonon spectrum", "method": {"name": "harmonic phonons by finite displacements in r²SCAN", "program": "The DFT code for the forces and phonopy 4.13 for the interpolation, with our own scripts for the force constants and sums", "known_error": "In our tests of r²SCAN on insulators without moments, the highest optical frequency at Γ, without any longitudinal shift, was typically 1.3% from the measured one (91 crystals) and the entropy at 298 K 1.2% (62), with nine in ten within about 6 and 4%, but one soft polar mode was 30% too low."}, "notes": ["The force constants are from frozen waves at 4 distinct wavevectors, on a superlattice that is at least 11 Å across.", "The LO–TO splitting is from Born charges and ε∞ found by perturbation theory with r²SCAN.", "The optical frequencies at Γ are without the shift of the longitudinal modes.", "The sums over the modes are given whether or not the crystal survives to each temperature, and leave out anharmonicity and thermal expansion.", "An instability between the calculated wavevectors could be missed, as could a weak one to a uniform strain.", "The Debye temperature is that of a Debye spectrum with the same mean frequency, and can lie far from the usual one, which rests on the sound waves.", "The dispersion's lines are in the reciprocal axes of the conventional cell, and run from Γ up to the wave that doubles the primitive cell. A point with * is interpolated, which is least sure for the lowest branches, and can make a real mode imaginary. At ζ = 0 the longitudinal modes have their shift for that direction.", "Wavevectors q are in the reciprocal axes of the conventional cell.", "The remaining notes are on the crystal's structure and ground state.", "In our tests on thirteen oxides of pentavalent V, the gap in r²SCAN was from 13% narrower than the measured one to 30% wider, and more often wider."], "caution": "The crystal's structure or ground state is in some doubt; see the notes after the results.", "values": {"has_imaginary_modes": false, "highest_frequency_cm-1": 950, "optical_frequencies_at_gamma_cm-1": [178, 178, 188, 189, 189, 237, 250, 259, 259, 262, 262, 307, 333, 333, 338, 339, 339, 356, 361, 361, 424, 424, 444, 500, 500, 500, 502, 502, 693, 694, 811, 811, 840, 840, 867, 875], "highest_longitudinal_frequency_at_gamma_cm-1": 950, "frequencies_at_zone_boundary_cm-1": {"q = (0, 0, 3/2)": [110, 110, 159, 159, 176, 222, 224, 224, 237, 237, 246, 282, 285, 309, 309, 314, 314, 338, 365, 365, 370, 370, 402, 416, 416, 448, 465, 465, 490, 490, 501, 734, 773, 819, 819, 835, 835, 889, 918], "q = (1/2, 0, 1/2)": [116, 119, 146, 159, 167, 196, 198, 210, 260, 269, 272, 272, 296, 301, 303, 306, 319, 337, 341, 346, 367, 381, 392, 422, 422, 432, 434, 472, 487, 500, 564, 694, 708, 825, 828, 839, 861, 874, 943], "q = (0, 1/2, 1)": [141, 147, 157, 169, 174, 220, 224, 227, 229, 261, 267, 271, 273, 289, 323, 325, 337, 338, 338, 343, 379, 406, 407, 411, 414, 420, 445, 460, 484, 488, 493, 696, 735, 799, 853, 857, 868, 899, 913]}, "dispersion_cm-1": {"(ζ, 0, 0)": {"ζ = 0": [0, 0, 0, 178, 178, 188, 189, 189, 237, 250, 259, 259, 262, 275, 307, 333, 338, 339, 339, 356, 361, 361, 381, 424, 444, 462, 499, 500, 502, 502, 530, 693, 694, 811, 811, 840, 867, 875, 950], "ζ = 3/4*": [110, 129, 160, 161, 186, 190, 209, 216, 232, 235, 268, 284, 287, 303, 312, 313, 330, 337, 355, 357, 377, 382, 401, 419, 423, 429, 441, 465, 484, 498, 521, 703, 756, 820, 826, 834, 863, 879, 926], "ζ = 3/2": [141, 147, 157, 169, 174, 220, 224, 227, 229, 261, 267, 271, 273, 289, 323, 325, 337, 338, 338, 343, 379, 406, 407, 411, 414, 420, 445, 460, 484, 488, 493, 696, 735, 799, 853, 857, 868, 899, 913]}, "(ζ, ζ, 0)": {"ζ = 0": [0, 0, 0, 178, 178, 188, 189, 189, 237, 250, 259, 259, 262, 275, 307, 333, 338, 339, 339, 356, 361, 361, 381, 424, 444, 462, 499, 500, 502, 502, 530, 693, 694, 811, 811, 840, 867, 875, 950], "ζ = 1/3*": [142, 145, 158, 167, 183, 189, 213, 225, 244, 249, 265, 268, 289, 301, 305, 313, 327, 331, 349, 357, 373, 376, 399, 417, 422, 431, 438, 481, 487, 499, 506, 691, 724, 820, 826, 858, 869, 886, 926], "ζ = 1/2": [141, 147, 157, 169, 174, 220, 224, 227, 229, 261, 267, 271, 273, 289, 323, 325, 337, 338, 338, 343, 379, 406, 407, 411, 414, 420, 445, 460, 484, 488, 493, 696, 735, 799, 853, 857, 868, 899, 913]}, "(0, 0, ζ)": {"ζ = 0": [0, 0, 0, 178, 178, 188, 189, 189, 237, 250, 259, 259, 262, 262, 312, 333, 333, 339, 339, 356, 361, 361, 418, 424, 424, 444, 500, 500, 502, 502, 519, 693, 811, 811, 812, 840, 840, 875, 913], "ζ = 3/4*": [76, 76, 142, 165, 165, 180, 210, 210, 239, 247, 247, 268, 291, 291, 314, 324, 324, 343, 343, 347, 368, 368, 396, 420, 420, 458, 482, 482, 500, 500, 506, 707, 798, 814, 814, 838, 838, 880, 918], "ζ = 3/2": [110, 110, 159, 159, 176, 222, 224, 224, 237, 237, 246, 282, 285, 309, 309, 314, 314, 338, 365, 365, 370, 370, 402, 416, 416, 448, 465, 465, 490, 490, 501, 734, 773, 819, 819, 835, 835, 889, 918]}}, "density_of_states": {"bin_width_cm-1": 50, "percent_of_modes": [0, 1, 4, 10, 9, 11, 13, 9, 11, 8, 3, 0, 0, 2, 3, 0, 7, 6, 3]}, "mean_frequency_cm-1": 420, "mean_frequency_by_element_cm-1": {"Mg": 309, "V": 417, "O": 463}, "debye_temperature_of_the_mean_frequency_K": 807, "widest_gap_cm-1": 126, "branch_groups": [{"branches": 31, "range_cm-1": [0, 564], "kinetic_energy_percent": {"O": 58, "Mg": 29, "V": 13}}, {"branches": 8, "range_cm-1": [690, 950], "kinetic_energy_percent": {"O": 74, "V": 25}}], "zero_point_energy_meV_per_atom": 78.2, "vibrational_free_energy_meV_per_atom": {"50 K": 78, "100 K": 77, "200 K": 71, "298 K": 59, "600 K": -14, "1000 K": -164}, "vibrational_entropy_J_per_K_mol_atoms": {"50 K": 0.4, "100 K": 2.6, "200 K": 9.2, "298 K": 15.5, "600 K": 29.8, "1000 K": 41.7}, "isochoric_heat_capacity_J_per_K_mol_atoms": {"50 K": 1.3, "100 K": 5.8, "200 K": 13.5, "298 K": 17.8, "600 K": 22.5, "1000 K": 24.0}, "isochoric_specific_heat_at_298_K_J_per_g_K": 0.763, "mean_on_site_force_constant_N_per_m": {"Mg": 157, "V": 781, "O": 253}, "rms_displacement_along_one_axis_at_298_K_Å": {"Mg": 0.078, "V": 0.061, "O": 0.077}, "rms_displacement_along_one_axis_at_0_K_Å": {"Mg": 0.052, "V": 0.037, "O": 0.055}, "rms_displacement_by_axis_at_298_K_Å": {"Mg": {"c": 0.087, "perpendicular to c": 0.072}, "V": {"c": 0.055, "perpendicular to c": 0.064}, "O": {"c": 0.077, "perpendicular to c": 0.077}}}, "structure": {"cell": {"a": 5.992, "c": 13.728}, "sites": [["Mg", "9d", 0.5, 0, 0.5], ["V", "6c", 0, 0, 0.3759], ["O", "6c", 0, 0, 0.2445], ["O", "18h", 0.154, 0.846, 0.5824]], "relaxed_in": "r²SCAN", "starting_structure": "a calculated one from the Materials Project"}, "ground_state": {"method": "r²SCAN", "program": "dft", "energy_above_hull_meV_per_atom": 19, "magnetic_order": "none"}, "notes_on_the_results": {"notes": ["The zone's boundary is listed only where a wave doubles the cell. The softest mode there has 38% of its kinetic energy on O, 37% on Mg and 25% on V, and moves the atoms mostly perpendicular to c. Mg moves furthest.", "The remaining notes are on the crystal's structure and ground state.", "The crystal lies 19 meV per atom above another structure of this formula, one from the Materials Project in space group Cmce."]}, "run_times": {"this_property": ["r²SCAN single point, 44 runs: from 7 s (13 atoms, 4×4×4 k-mesh) to 33 s (26 atoms, 32 k-points) on 4 vCPUs (AMD EPYC), summing to 17 min.", "r²SCAN DFPT permittivity and Born charges with their ground state (13 atoms, 4×4×4 k-mesh, further k-points of its own for the field's response): 7 s on 16 vCPUs (AMD EPYC).", "phonopy, phonon spectrum and thermal properties from given force constants (13 atoms): 3 s on 4 vCPUs (AMD EPYC).", "phonopy, phonon density of states from given force constants (13 atoms): 2 s on 4 vCPUs (AMD EPYC).", "phonopy, phonon dispersion from given force constants (13 atoms): 2 s on 4 vCPUs (AMD EPYC).", "Together these used 70 vCPU-minutes."]}}